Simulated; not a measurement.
{"formula": "Sc2AgC", "space_group": "R-3m", "property": "magnetic ground state among collinear orders", "method": {"name": "r²SCAN", "program": "dft", "known_error": "On metals with no moment on V to Ni or in an f shell in our tests, it told rightly whether a magnet has a net moment or is an antiferromagnet in 4 of 7, gave moments to 7 of 18 that have no magnetic order, and made weak magnets' moments several times too large. Its competing phases and elements may have used any of our builds. Put on one zero, their energies agreed within 0.13 meV per atom in nine of ten, but about one magnetic run in fifty ended in another state."}, "notes": ["The moments are spins alone, and a site's is that within a sphere whose radius is about 0.4 of its atom's shortest bond.", "The polarisation is averaged over about 0.1 eV.", "r²SCAN can give a metal moments that are too large, or that the real one lacks, and can choose the wrong order."], "caution": "Some of these results are doubtful; see the notes after them.", "values": {"magnetic_order": "ferromagnetic", "kind_of_order_is_decided_in_this_method": false, "net_moment_μB_per_formula_unit": 0.99, "magnetisation_T": 0.17, "site_moments_μB": {"Sc": 0.14, "Ag": 0.09}, "spin_polarisation_at_fermi_level_percent": 48, "list_of_orders": [{"order": "parallel spins", "energy_meV_per_magnetic_atom": 0}, {"order": "no moments", "energy_meV_per_magnetic_atom": 29}]}, "structure": {"cell": {"a": 3.331, "c": 21.5}, "sites": [["Sc", "6c", 0, 0, 0.2237], ["Ag", "3a", 0, 0, 0], ["C", "3b", 0, 0, 0.5]], "relaxed_in": "r²SCAN", "starting_structure": "a calculated one from the Alexandria database"}, "ground_state": {"method": "r²SCAN", "program": "dft", "energy_above_hull_meV_per_atom": 54}, "notes_on_the_results": {"notes": ["A rougher run with slight opposed spins ended close enough in energy to parallel spins that those may not be the lowest, so the kind of order isn't decided.", "By their coarse meshes of k-points, the list's energies can be several meV off.", "This is the lowest state found from seven collinear starts. The list's distances and energies, per Sc or Ag atom, are from rougher runs with fewer k-points, on the structure relaxed from parallel spins. With the two compared states relaxed and with the full k-points, the best other state lies 22 meV per Sc or Ag atom higher. One rougher run, whose opposed spins are slight within the atomic spheres, ended 4.5 meV per Sc or Ag atom above parallel spins, and isn't counted among the other states. So parallel spins may lead by less or not at all."]}}